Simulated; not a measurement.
{"formula": "Bi3SbTe6", "space_group": "R-3m", "property": "a dopant's or impurity's charge states, levels and formation energy", "of": {"defect": "interstitial As"}, "series": ["Guests between the atoms in Bi3SbTe6 (R-3m)", "As between the atoms in different crystals"], "results": {"r²SCAN+rVV10": {"method": {"name": "r²SCAN+rVV10 supercell at one k-point, searched from several starting structures in PBEsol, corrected for its size, and set against HSE06's band edges, with the energies of the states that are stable or nearly so from a larger supercell of 120 atoms at four k-points", "program": "VASP 6.6.1 for the supercells and the alignment of the band edges, and our DFT code for the host's permittivities, gap in HSE06 and competing phases, with our own scripts for the search, the relaxations and the size correction", "known_error": "As it's run here, against 10 measured levels of interstitials (all in Si or Ge), this method was 0.08 eV off on average, or 7% of the gap (18% at worst), where guessing mid-gap is 27% off. Any that it didn't find in the gap (2) count as at its edge. That passed our mark. For impurities of all sorts it missed our pass mark in Ge, since it lacked over a fifth of the levels and it often mistook the change from one guest to another: 29 levels were 24% of the gap off on average, and mostly too high. The tests of the method as it's run here weren't blind: the calculation, and our rules for which values count, were refined after results on those cases had been seen, though nothing was fitted to them. Formation energies were checked only for 8 interstitial 3d metals in Si, and were 0.43 eV (16%) from measured ones on average, and mostly too low.", "formation_energies": "They are VASP's, all lowered by 0.02 eV, which is our DFT code's difference from it on single points at a charge of +3, each with its own elements. That is because VASP's PAW files here are lighter."}, "values": {"host_band_gap_in_HSE06_eV": 0.7, "stable_charges": [3, 1, -1], "further_charges_may_be_stable": true, "transition_levels": [{"charges": "+3/+1", "above_valence_band_eV": 0.4, "below_conduction_band_eV": 0.3}, {"charges": "+1/-1", "above_valence_band_eV": 0.44, "below_conduction_band_eV": 0.26}], "formation_energy_with_fermi_level_at_valence_band_top_eV": {"+4": 1.04, "+3": 0.69, "+2": 1.28, "+1": 1.49, "0": 1.98, "-1": 2.37}, "formation_energy_with_fermi_level_in_mid_gap_eV": 1.74, "growth_for_these_energies": {"favours_the_defect": "most", "chemical_potentials_from_elements_at_0_K_eV": {"As": 0.0}, "in_equilibrium_with": ["elemental As"]}, "capture_of_a_carrier": {"check_of_the_relaxation_energy": {"method": "r²SCAN+rVV10 in VASP, on its own structures, corrected for each cell's size", "in_the_first_supercell_at_one_k_point_eV": 0.06}, "doubt": "In r²SCAN+rVV10 a larger supercell with four k-points makes the relaxation energy 117% higher. Neither cell's value is known to be right. This capture's own is the first cell's, so it and the distance, Huang–Rhys factor, barrier and emission that go with it can't be trusted. The zero-phonon line doesn't depend on it.", "charge_before": -1, "captures": "hole", "zero_phonon_line_eV": 0.39, "relaxation_energy_eV": 0.06, "mean_phonon_energy_meV": null, "huang_rhys_factor": null, "classical_barrier_to_nonradiative_capture_eV": null, "emission_peak_if_radiative_eV": null, "emission_width_at_300_K_eV": null}}, "bader_charges": {"method": "Bader's partition of r²SCAN+rVV10's density in our DFT code, on VASP's structures and spins, in units of e. They are usually much smaller than formal charges.", "by_the_cell's_charge": {"+3": {"guest": 0.27, "nearest_neighbours": [{"element": "Te", "count": 6, "mean_charge": -0.33, "in_the_perfect_crystal": -0.39}]}, "+1": {"guest": 0.01, "nearest_neighbours": [{"element": "Sb", "count": 1, "mean_charge": 0.53, "in_the_perfect_crystal": 0.58}, {"element": "Te", "count": 3, "mean_charge": -0.32, "in_the_perfect_crystal": -0.39}]}, "−1": {"guest": -0.32, "nearest_neighbours": [{"element": "Bi", "count": 2, "mean_charge": 0.69, "in_the_perfect_crystal": 0.75}, {"element": "Te", "count": 1, "mean_charge": -0.23, "in_the_perfect_crystal": -0.39}]}}}, "second_code": {"method": "Our DFT code repeated the stable states in r²SCAN+rVV10 as single points on VASP's structures and spins, with its own PAW files and its own energies of the elements. It then searched each for a lower electronic state, with the spin free and the atoms held. The structures, the band edges, any change in a larger supercell and any hydrogen-like estimate are taken from the first calculation, so those aren't checked.", "levels_above_valence_band": {"(+3/+1)": {"VASP_eV": 0.4, "dft_eV": 0.39, "difference_as_percent_of_the_gap": -0.6}, "(+1/−1)": {"VASP_eV": 0.44, "dft_eV": 0.44, "difference_as_percent_of_the_gap": -0.1}}, "formation_energy_from_the_elements_in_mid_gap": {"VASP_eV": 1.76, "dft_eV": 1.74, "difference_as_percent": -1.0}, "search_by_charge": {"+3": "It found no state more than 0.05 eV lower.", "+1": "It found no state more than 0.05 eV lower.", "−1": "It found no state more than 0.05 eV lower."}}, "g0w0": {"method": "Our DFT code ran G₀W₀ from r²SCAN, without spin–orbit coupling, on the host's own cell, with a k-mesh of 2×2×2, and on the defect's closed shells, with the supercell's 60 sites and one k-point. A closed shell's quasiparticle gives the level with the atoms held, and our own code corrects that for the cell's size, taking its charge as a point. VASP's energy of the relaxation that follows is added where an electron leaves, and subtracted where one arrives. A level that takes several electrons at once is the mean of its steps. These levels weren't converged in the cell's size or checked against measurements, and a d or f level can depend strongly on the functional from which G₀W₀ starts.", "host's_gap_eV": 0.68, "levels": {"(+1/−1)": {"r²SCAN+rVV10's_level_as_percent_of_HSE06's_gap": 63, "G₀W₀'s_level_above_its_valence_band_eV": 0.45, "as_percent_of_its_gap": 66, "steps": [{"from_charge": 1, "to_charge": 0, "G₀W₀'s_level_with_the_atoms_held_eV": 0.86, "r²SCAN+rVV10's_relaxation_energy_eV": 0.23, "change_in_a_larger_supercell_eV": -0.09}, {"from_charge": -1, "to_charge": 0, "r²SCAN+rVV10's_relaxation_energy_eV": 0.06, "change_in_a_larger_supercell_eV": 0.18}]}}}}, "HSE06": {"method": {"name": "HSE06 supercell at one k-point, with the atoms relaxed from where r²SCAN+rVV10 left them after a search in PBEsol, and corrected for its size, with r²SCAN+rVV10's changes of energy in a larger supercell of 120 atoms at four k-points", "program": "Our DFT code, after the semilocal runs in VASP 6.6.1, with our own scripts for the search, the relaxations and the size correction", "known_error": "As it's run here, against 9 measured levels of interstitials (all in Si or Ge), this method was 0.13 eV off on average, or 12% of the gap (28% at worst), where guessing mid-gap is 26% off. Any that it didn't find in the gap (2) count as at its edge. That missed our pass mark, since it lacked over a fifth of the levels. It gave no value for 1 more. For impurities of all sorts it missed our pass mark in Ge, since it lacked over a fifth of the levels and it often mistook the change from one guest to another: 30 levels were 24% of the gap off on average, and mostly too high. The tests of the method as it's run here weren't blind: the calculation, and our rules for which values count, were refined after results on those cases had been seen, though nothing was fitted to them."}, "values": {"host_band_gap_eV": 0.72, "stable_charges": [3, 1, -1], "further_charges_may_be_stable": true, "transition_levels": [{"charges": "+3/+1", "above_valence_band_eV": 0.43, "below_conduction_band_eV": 0.29}, {"charges": "+1/-1", "above_valence_band_eV": 0.44, "below_conduction_band_eV": 0.28}]}}, "DD-RSH-CAM": {"method": {"name": "DD-RSH-CAM supercell at one k-point, with the atoms relaxed from where r²SCAN+rVV10 left them after a search in PBEsol, and corrected for its size, with r²SCAN+rVV10's changes of energy in a larger supercell of 120 atoms at four k-points", "program": "Our DFT code, after the semilocal runs in VASP 6.6.1, with our own scripts for the search, the relaxations and the size correction", "known_error": "As it's run here, against 9 measured levels of interstitials (all in Si or Ge), this method was 0.23 eV off on average, or 20% of the gap (54% at worst), and mostly too high, where guessing mid-gap is 26% off. Any that it didn't find in the gap (2) count as at its edge. That missed our pass mark, since it lacked over a fifth of the levels. It gave no value for 1 more. For impurities of all sorts it missed our pass mark in Ge, since it lacked over a fifth of the levels and it often mistook the change from one guest to another: 30 levels were 23% of the gap off on average, and mostly too high. The tests of the method as it's run here weren't blind: the calculation, and our rules for which values count, were refined after results on those cases had been seen, though nothing was fitted to them."}, "values": {"host_band_gap_eV": 0.56, "stable_charges": [3, 1, -1], "further_charges_may_be_stable": true, "transition_levels": [{"charges": "+3/+1", "above_valence_band_eV": 0.31}, {"charges": "+1/-1", "above_valence_band_eV": 0.34, "below_conduction_band_eV": 0.22}]}}}, "formation_energy_from_the_elements_in_mid_gap": {"about": "The guest comes from its element at 0 K, and any atom that it replaces returns to its own, so no compound limits their chemical potentials. The Fermi level is in the middle of HSE06's gap, and each method has its own lowest charge there. The elements have r²SCAN's structures and magnetic orders in each method, but for weak moments and moves worth under 0.05 eV, and any change that r²SCAN found in a larger supercell is added in each. Unless it's noted otherwise, the r²SCAN and rev-vdW-DF2 values are VASP's, shifted by our DFT code's difference from it on single points in r²SCAN. The HSE06 value comes from the same code and supercells as its levels, with no dispersion forces. The rev-vdW-DF2 value comes from single points in VASP on r²SCAN's structures and spins, at each charge within 0.5 eV of the lowest in r²SCAN. HSE06's and rev-vdW-DF2's formation energies haven't been checked against measurements.", "r²SCAN+rVV10": {"program": "VASP, shifted towards our DFT code", "charge": 3, "energy_eV": 1.74}, "HSE06": {"program": "our DFT code", "charge": 3, "energy_eV": 1.7, "by_charge_with_fermi_level_at_valence_band_top_eV": {"+3": 0.62, "+1": 1.48, "−1": 2.36}}, "rev-vdW-DF2": {"program": "VASP, shifted towards our DFT code", "charge": 3, "energy_eV": 1.56}, "agreement": {"on_the_sign": "they agree", "spread_eV": 0.18, "spread_as_percent_of_the_mean_size": 11}}, "explaining_quantities": {"about": "These are for the first supercell, and the charges that came out stable, except those whose energy is only an estimate. Each functional relaxes from the last one's structure, and stops once it's predicted to gain under 8 meV more (16 in r²SCAN, after its first step), so distances may be a few hundredths of an Å off its own minimum, or still the last one's. One k-point can split bonds that should be equal, by as much as 6% for a soft centre in a narrow gap, and so a splitting of that size doesn't show a real distortion. A guest's move off its site may be false too. Orbitals are Kohn–Sham ones at the supercell's one k-point, which misses the band edges, and count from that functional's own valence-band top with no correction for the cell's charge, so they aren't transition levels. The nearest atoms needn't all be bonded.", "host_band_edges_on_r²SCAN+rVV10's_structure_with_the_mean_potentials_aligned": {"r²SCAN+rVV10": {"valence_band_top_eV": 0.0, "conduction_band_bottom_eV": 0.53}, "HSE06": {"valence_band_top_eV": -0.16, "conduction_band_bottom_eV": 0.54}}, "host_static_permittivity_in_r²SCAN_principal_values": [25.4, 127.7, 127.7], "r²SCAN+rVV10": {"moments_and_shares": "within VASP's atomic spheres", "by_charge": {"+3": {"nearest_atoms_Å": {"Te": [2.87, 2.87, 2.88, 2.88, 2.9, 2.92], "Sb": [3.54, 3.54]}, "largest_move_of_a_host_atom_Å": 0.36, "the_cell's_moment_μB": 0, "highest_filled_orbital": {"eV": -0.33, "percent_on_the_guest": 1}, "lowest_empty_orbital": {"eV": 0.57, "percent_on_the_guest": 16}}, "+1": {"nearest_atoms_Å": {"Te": [2.62, 2.82, 3.17, 3.27], "Sb": [2.7]}, "largest_move_of_a_host_atom_Å": 0.74, "the_cell's_moment_μB": 0, "highest_filled_orbital": {"percent_on_the_guest": 12}, "lowest_empty_orbital": {"eV": 0.65, "percent_on_the_guest": 21}}, "-1": {"nearest_atoms_Å": {"Te": [2.54, 3.27], "Bi": [2.78, 2.78]}, "largest_move_of_a_host_atom_Å": 1.12, "the_cell's_moment_μB": 0, "highest_filled_orbital": {"eV": 0.02, "percent_on_the_guest": 7}, "lowest_empty_orbital": {"eV": 0.94, "percent_on_the_guest": 0}}}}, "HSE06": {"moments_and_shares": "Hirshfeld's and Voronoi's, in our DFT code", "by_charge": {"+3": {"nearest_atoms_Å": {"Te": [2.86, 2.86, 2.87, 2.87, 2.89, 2.91], "Sb": [3.53, 3.54]}, "largest_move_of_a_host_atom_Å": 0.35, "the_cell's_moment_μB": 0, "highest_filled_orbital": {"eV": -0.27, "percent_on_the_guest": 1}, "lowest_empty_orbital": {"eV": 0.88, "percent_on_the_guest": 14}}, "+1": {"nearest_atoms_Å": {"Te": [2.61, 2.8, 3.18], "Sb": [2.69]}, "largest_move_of_a_host_atom_Å": 0.77, "the_cell's_moment_μB": 0, "highest_filled_orbital": {"eV": -0.08, "percent_on_the_guest": 12}, "lowest_empty_orbital": {"eV": 0.95, "percent_on_the_guest": 19}}, "-1": {"nearest_atoms_Å": {"Te": [2.53, 3.31], "Bi": [2.77, 2.77]}, "largest_move_of_a_host_atom_Å": 1.15, "the_cell's_moment_μB": 0, "highest_filled_orbital": {"eV": 0.03, "percent_on_the_guest": 8}, "lowest_empty_orbital": {"eV": 1.2, "percent_on_the_guest": 1}}}}, "DD-RSH-CAM": {"moments_and_shares": "Hirshfeld's and Voronoi's, in our DFT code", "by_charge": {"+3": {"nearest_atoms_Å": {"Te": [2.86, 2.87, 2.87, 2.87, 2.89, 2.92], "Sb": [3.53, 3.54]}, "largest_move_of_a_host_atom_Å": 0.36, "the_cell's_moment_μB": 0, "highest_filled_orbital": {"eV": -0.34, "percent_on_the_guest": 1}, "lowest_empty_orbital": {"eV": 0.7, "percent_on_the_guest": 14}}, "+1": {"nearest_atoms_Å": {"Te": [2.62, 2.81, 3.18, 3.26], "Sb": [2.7]}, "largest_move_of_a_host_atom_Å": 0.77, "the_cell's_moment_μB": 0, "highest_filled_orbital": {"eV": -0.14, "percent_on_the_guest": 12}, "lowest_empty_orbital": {"eV": 0.78, "percent_on_the_guest": 19}}, "-1": {"nearest_atoms_Å": {"Te": [2.54, 3.28], "Bi": [2.78, 2.79]}, "largest_move_of_a_host_atom_Å": 1.13, "the_cell's_moment_μB": 0, "highest_filled_orbital": {"eV": -0.01, "percent_on_the_guest": 8}, "lowest_empty_orbital": {"eV": 1.05, "percent_on_the_guest": 0}}}}}, "structure": {"host": {"relaxed_in": "r²SCAN+rVV10", "relaxed_by": "our DFT code", "cell": {"a": 8.738, "c": 31.27}, "sites": [["Bi", "18h", 0.1658, 0.8342, 0.7317], ["Sb", "6c", 0, 0, 0.3973], ["Te", "3a", 0, 0, 0], ["Te", "6c", 0, 0, 0.2124], ["Te", "9e", 0.5, 0, 0], ["Te", "18h", 0.162, 0.838, 0.5479]], "starting_structure": "an ordered model of a disordered alloy, made by putting other elements into a structure from the Materials Project or the Crystallography Open Database and relaxing it with the learned potential PET-OMat"}, "defect_in_r²SCAN+rVV10": {"supercell_vectors_Å": [[-4.369, -2.523, -10.423], [8.738, 5.045, -10.423], [0.0, -15.135, 0.0]], "the_16_nearest_atoms_from_the_guest_by_charge_Å": {"+3": [["Te", -0.07, 2.36, 1.62], ["Te", -2.02, 1.23, -1.61], ["Te", 2.02, -1.26, 1.62], ["Te", 0.07, -2.38, -1.61], ["Te", 2.09, 1.2, -1.6], ["Te", -2.1, -1.22, 1.61], ["Sb", 0.05, 0.02, -3.54], ["Sb", -0.06, -0.04, 3.54], ["Te", 4.38, 2.52, 1.36], ["Te", -0.03, 5.05, -1.41], ["Te", -4.39, -2.54, -1.36], ["Te", -4.38, 2.54, 1.42], ["Te", 4.37, -2.56, -1.41], ["Te", 0.02, -5.07, 1.42], ["Bi", 2.27, 3.79, 3.18], ["Bi", 4.42, 0.06, 3.18]], "+1": [["Te", -2.28, 1.25, -0.35], ["Sb", 0.82, -0.15, -2.57], ["Te", 0.5, -2.7, -0.61], ["Te", 2.91, 1.01, -0.74], ["Te", -1.67, -1.42, 2.43], ["Te", 0.47, 2.23, 2.35], ["Te", 2.6, -1.43, 2.36], ["Sb", 0.51, -0.2, 4.14], ["Bi", -1.7, 3.61, -2.31], ["Bi", -4.0, -0.27, -2.39], ["Te", -3.9, -2.72, -0.53], ["Te", -1.64, -1.42, -4.29], ["Te", 0.52, 4.8, -0.54], ["Bi", -1.75, -3.98, -2.32], ["Te", 0.53, 2.32, -4.36], ["Bi", 2.73, 3.63, -2.34]], "-1": [["Te", -2.18, -1.19, 0.52], ["Bi", 1.06, -1.9, -1.73], ["Bi", -1.11, 1.88, -1.73], ["Te", 0.96, 0.57, 3.08], ["Te", 3.34, -0.77, -0.05], ["Te", 1.0, 3.3, -0.05], ["Te", 1.03, 0.61, -3.81], ["Bi", 3.17, 1.84, -1.71], ["Te", 0.88, -4.38, 0.11], ["Te", -3.37, 2.97, 0.11], ["Sb", -3.62, -2.08, -1.78], ["Te", -1.31, -3.29, 3.05], ["Te", -3.52, 0.55, 3.08], ["Te", -1.25, -3.2, -3.67], ["Te", -3.4, 0.54, -3.67], ["Bi", 0.97, -1.97, 4.75]]}}}, "notes": {"on all the methods": ["Charges from +5 to −3 were calculated, in a supercell of 60 atoms whose images lie 11.6 Å apart. There, at one mean-value k-point, away from Γ, VASP relaxed 275 defect structures with PBEsol, and then, with r²SCAN+rVV10, the best at each charge that the defect held. A relaxation stops, often at its first step in the second functional, once it is predicted to gain under 4 meV more in the first or 8 meV in the second (16 after its first step), and that gain is counted. One that runs out of steps may have up to 50 meV left. The size correction (after Kumagai and Oba) uses a static permittivity of 25 to 128 by axis. Of the structures in PBEsol, 156 began from random places, at charges of +5, +4, +3, +2, +1, 0 and −1, and seven of these came to no usable end. An earlier best structure at each such charge was also relaxed further in PBEsol, towards a tolerance of 0.2 meV. Where PBEsol left other forms near the best there, the lowest few were relaxed in r²SCAN+rVV10 too. Last, 14 in PBEsol began from the best structure of a nearby charge. That stage, with its finds carried to nearby charges, lowered the first supercell's own state by 0.05 eV at 0. Since the first supercell's size can decide between close structures, seven more of them, at charges of +3, +1 and −1, were relaxed in r²SCAN+rVV10 in a larger one too. So was one that came of relaxing a winner's structure at a nearby charge in the first supercell, at a charge of 0. For the charge +1 such a structure lies 0.16 eV (22% of HSE06's gap) below the earlier choice there, and 0.05 eV below it in the first supercell. It takes that one's place in both cells. A structure that was replaced didn't go on to the hybrids, in which it could be the lower.", "Only its likeliest places and some random ones were calculated, so a lower one may have been missed.", "A guest that takes a host atom's site, and leaves that atom between the others, can count as this defect too, but the search often misses such forms. The values aren't compared with those of the two as separate defects, which may cost less.", "Only the nearest neighbours are listed, so longer bonds may be left out.", "Every value leaves out spin–orbit coupling, which in r²SCAN+rVV10 narrows the host's gap by 0.46 eV (84%).", "The host was relaxed with its symmetry kept. On a coarser k-mesh that both codes took, VASP's gap with the supercell's PAW files differs from our DFT code's in HSE06 by −0.063 eV (−9.0%), and in DD-RSH-CAM by −0.051 eV (−9.0%). The conduction-band bottom is set by our DFT code's gap, so depths below it from VASP's cells would change by as much against VASP's own.", "DD-RSH-CAM's share of exact exchange comes from the electronic permittivity in r²SCAN, and wasn't made self-consistent. Fitted to the screening in the random-phase approximation on r²SCAN's bands, its inverse range is 1.16 Å⁻¹.", "Spin–orbit coupling closes the host's gap in r²SCAN, or nearly does, and may invert its bands, so that gap's change may understate how far the edges move.", "The search can still miss a lower structure. In 91 settled defects of a random sample, twelve further random starting structures at each charge that they held lowered the least energy at some Fermi level by over 0.1 eV in 11, in r²SCAN's first supercell. The median of those falls was 0.4 eV (17% of the gap), and the largest 1.9 eV. Counting unstable charges too, 27 of 424 states fell by over 0.1 eV. This record's search had one more round than was tested there, and how often that still misses a structure wasn't measured.", "At a charge of 0, the search's last stage replaced its earlier state, for a gain of under 0.5 eV. That earlier state could still be the lower in a larger supercell or a hybrid.", "To scale any error here, 0.1 eV is 14% of this crystal's gap in HSE06. The tests and other runs of ours that the methods' notes cite mostly used earlier builds of the programs."], "on r²SCAN+rVV10": ["Aligned by the mean electrostatic potential, HSE06's valence-band top lies 0.16 eV below r²SCAN+rVV10's, and its conduction-band bottom level with r²SCAN+rVV10's, whose gap is 0.53 eV with the supercell's settings. Unless it is said below, a deep level stays put while those edges move, so its depth changes by that edge's shift.", "With r²SCAN+rVV10, VASP also relaxed the states that are stable or nearly so in a larger supercell, of 120 atoms whose images lie 16.9 Å apart, and corrected them likewise. That changed their energies by +0.08 eV at +3, +0.05 eV at +2, −0.01 eV at +1, −0.11 eV at 0 and +0.07 eV at −1. In that cell they and the perfect crystal were last relaxed with four k-points in place of one, which by itself changed their energies by up to 0.10 eV, except that a state with a trapped or a widely spread carrier kept one, and takes that change from a state without it. The results include those changes, while the structures and the relaxation that follows a capture are the first cell's. Any other charge takes the change of the nearest one that was repeated, or of that one's earlier structure where the larger cell chose another. Counting from the valence-band top, and with the structures that the larger cell chose, the first cell alone gave (+3/−1) at 0.42 eV.", "The level (+3/+1) takes more than one electron at once (negative U), and there the charge +2 lies 0.19 eV higher. The level (+1/−1) takes more than one electron at once, but there the charge 0 lies 0.05 eV higher, so near that a negative U isn't shown.", "At a charge of −1, it has 1 Te at 2.54 Å and 2 Bi at 2.78 Å, and one Te atom has moved 1.1 Å away from it. At a charge of +1, it has 3 Te at 2.62 to 3.17 Å and 1 Sb at 2.70 Å, and one Te atom has moved 0.7 Å away from it. At a charge of +3, it has 6 Te at 2.87 to 2.92 Å.", "At a charge of −3 it or the atoms near it can rearrange, but the best such structure that was found misses being stable by 0.55 eV where it comes nearest: it has 1 Sb at 2.58 Å, 2 Bi at 2.94 Å and 2 Te at 3.13 Å, and one Sb atom has moved 2.1 Å away from it.", "At a charge of −1 the defect can capture a hole from the valence-band top, which frees 0.39 eV. The atoms then move, by 3.2 amu^½ Å in mass-weighted distance, and give 0.06 eV to phonons. Of that relaxation, 0.03 eV is the correction for the cell's size, mostly for the ions' polarisation beyond it. The motion and its forces are only those within the cell. They relax too little within the cell for the phonons' energy to be told from noise. Any error in HSE06's gap passes into these energies. This capture is at the level (0/−1), 0.39 eV above the valence-band top and 0.30 eV below the conduction-band bottom. That isn't among the levels above, since the state at a charge of 0 misses being stable by 0.05 eV where it comes nearest. In that state, with one unpaired electron and 32% of the atoms' spin on one Te, it has 1 Te at 2.52 Å and 2 Bi at 2.81 to 2.86 Å, and one Te atom has moved 1.2 Å away from it. In our tests of an earlier version of this method in GaN, emission peaks were 0.15 to 0.9 eV too low, or 4 to 26% of its gap. In r²SCAN+rVV10 a larger supercell with four k-points makes the relaxation energy 117% higher. Neither cell's value is known to be right. This capture's own is the first cell's, so it and the distance, Huang–Rhys factor, barrier and emission that go with it can't be trusted. The zero-phonon line doesn't depend on it.", "At a charge of +5 and +4, where it isn't stable, the last carriers may be the band's own, which only so small a cell holds near the defect.", "The chemical potentials rest on energies at 0 K in r²SCAN+rVV10, by our DFT code, of the elements, the host and any competing phases, each relaxed within its symmetry and searched for lower magnetic states in small cells. Those phases were picked from lists of known and predicted crystals by earlier calculations and learned potentials' estimates, so one may have been missed. Unmeasured cells that seem to be only the host with a little of the guest weren't counted."], "on HSE06": ["Our DFT code then relaxed the perfect cell and nine of the defect's structures in HSE06, on the same lattice but without dispersion forces. The perfect cell's atoms moved by up to 0.04 Å, which gained 0.05 eV, and the defect's structures were given the same moves beforehand. The valence-band top and the gap of 0.72 eV are HSE06's by our DFT code for the crystal's own cell, whose atoms were relaxed likewise, but on a k-mesh and with its symmetry kept. That widened the gap by 0.02 eV.", "At each structure's end our DFT code searched for a lower electronic state, with the net spin free. The atoms were held in that search, so it can miss a state that is lower only once they have moved. For the states that count it found none more than 0.03 eV lower.", "With r²SCAN+rVV10, VASP also relaxed the states that are stable or nearly so in a larger supercell, of 120 atoms whose images lie 16.9 Å apart, and corrected them likewise. That changed their energies by +0.08 eV at +3, +0.05 eV at +2, −0.01 eV at +1, −0.11 eV at 0 and +0.07 eV at −1. In that cell they and the perfect crystal were last relaxed with four k-points in place of one, which by itself changed their energies by up to 0.10 eV, except that a state with a trapped or a widely spread carrier kept one, and takes that change from a state without it. HSE06 wasn't run in that cell, and its energies at those charges are given the same changes. Any other charge takes the change of the nearest one that was repeated, or of that one's earlier structure where the larger cell chose another.", "As the Fermi level rises through the gap, the defect's charge goes from +3 to +1, then −1. (+3/+1) lies 0.43 eV above the valence-band top and 0.29 eV below the conduction-band bottom. It takes more than one electron at once (negative U), and there the charge +2 lies 0.21 eV higher. (+1/−1) lies 0.44 eV above the valence-band top and 0.28 eV below the conduction-band bottom. It takes more than one electron at once, but there the charge 0 lies 0.09 eV higher, so near that a negative U isn't shown.", "Counting from the valence-band top, the study from r²SCAN+rVV10's energies, in HSE06's gap of 0.70 eV on r²SCAN's structure, has (+3/+1) at 0.40 eV; (+1/−1) at 0.44 eV.", "At a charge of −1, it has 1 Te at 2.53 Å and 2 Bi at 2.77 Å, and one Te atom has moved 1.1 Å away from it. At a charge of +1, it has 2 Te at 2.61 to 2.80 Å and 1 Sb at 2.69 Å, and one Te atom has moved 0.8 Å away from it. At a charge of +3, it has 6 Te at 2.86 to 2.91 Å.", "At a charge of −3 it can rearrange, but the best such structure that was found misses being stable by 0.55 eV where it comes nearest: it has 1 Sb at 2.58 Å and 2 Bi at 2.90 Å, and one Sb atom has moved 2.2 Å away from it.", "The defect's own relaxation in HSE06 gained 0.03 eV at +5, 0.02 eV at +4, 0.01 eV at +3, 0.01 eV at +2, 0.02 eV at +1, 0.01 eV at 0, 0.02 eV at −1 and 0.05 eV at −3.", "The following capture's numbers are only for information, and aren't settled, since one of its two states isn't counted as stable. At a charge of 0 the defect can capture an electron from the conduction-band bottom, which frees 0.37 eV. The atoms then move, by 2.9 amu^½ Å in mass-weighted distance, and give 0.12 eV to phonons, so the emission peaks at 0.25 eV. Of that relaxation, 0.04 eV is the correction for the cell's size, mostly for the ions' polarisation beyond it. The motion and its forces are only those within the cell. By the forces that set off that motion, the phonons' mean energy is 15 meV, and so the Huang–Rhys factor is 7.9. That makes the band 0.10 eV wide at half its height in the cold, and 0.19 eV at 300 K. The two states' parabolas cross 0.13 eV up, which is the classical barrier to capture without light. Any error in HSE06's gap passes into these energies. The two charges' structures weren't found in matching places and orientations, and copies that are alike in the crystal can differ in energy in this supercell at its one k-point. So the final state was relaxed again from its copy nearest the initial structure, and ended 0.19 eV higher. The forces lead towards that copy, so the relaxation and distance above are to it. This capture is at the level (0/−1), 0.35 eV above the valence-band top and 0.37 eV below the conduction-band bottom. That isn't among the levels above, since the state at a charge of 0 misses being stable by 0.09 eV where it comes nearest. In that state, with one unpaired electron and 31% of the atoms' spin on one Te, it has 1 Te at 2.51 Å and 2 Bi at 2.80 to 2.85 Å, and one Te atom has moved 1.2 Å away from it.", "These further numbers aren't settled. A state at a charge of −2 isn't counted, since a carrier is held only weakly or loosely, and a distortion that wasn't calculated might trap it. If it is counted, then by HSE06's own states, at +5, +4, +3, +2, +1, 0, −1, −2 and −3, the uncounted state at a charge of −2 misses being stable by 0.84 eV."], "on DD-RSH-CAM": ["Our DFT code then relaxed the perfect cell and nine of the defect's structures in DD-RSH-CAM, on the same lattice but without dispersion forces. The perfect cell's atoms moved by up to 0.02 Å, which gained 0.01 eV, and the defect's structures were given the same moves beforehand. The valence-band top and the gap of 0.56 eV are DD-RSH-CAM's by our DFT code for the crystal's own cell, whose atoms were relaxed likewise, but on a k-mesh and with its symmetry kept. That hardly changed the gap. DD-RSH-CAM's share of exact exchange falls from 100% at short range to 4% at long range, which is the inverse of the crystal's electronic permittivity, and is half way between at 0.4 Å.", "At each structure's end our DFT code searched for a lower electronic state, with the net spin free. The atoms were held in that search, so it can miss a state that is lower only once they have moved. For the states that count it found none more than 0.03 eV lower.", "With r²SCAN+rVV10, VASP also relaxed the states that are stable or nearly so in a larger supercell, of 120 atoms whose images lie 16.9 Å apart, and corrected them likewise. That changed their energies by +0.08 eV at +3, +0.05 eV at +2, −0.01 eV at +1, −0.11 eV at 0 and +0.07 eV at −1. In that cell they and the perfect crystal were last relaxed with four k-points in place of one, which by itself changed their energies by up to 0.10 eV, except that a state with a trapped or a widely spread carrier kept one, and takes that change from a state without it. DD-RSH-CAM wasn't run in that cell, and its energies at those charges are given the same changes. Any other charge takes the change of the nearest one that was repeated, or of that one's earlier structure where the larger cell chose another.", "As the Fermi level rises through the gap, the defect's charge goes from +3 to +1, then −1. (+3/+1) lies 0.31 eV above the valence-band top and 0.25 eV below the conduction-band bottom. It takes more than one electron at once (negative U), and there the charge +2 lies 0.18 eV higher. (+1/−1) lies 0.34 eV above the valence-band top and 0.22 eV below the conduction-band bottom. It takes more than one electron at once, but there the charge 0 lies 0.08 eV higher, so near that a negative U isn't shown.", "Counting from the valence-band top, the study from r²SCAN+rVV10's energies, in HSE06's gap of 0.7 eV, has (+3/+1) at 0.40 eV; (+1/−1) at 0.44 eV. That puts (+3/+1) 0.30 eV and (+1/−1) 0.26 eV below HSE06's conduction-band bottom.", "At a charge of −1, it has 1 Te at 2.54 Å and 2 Bi at 2.78 Å, and one Te atom has moved 1.1 Å away from it. At a charge of +1, it has 3 Te at 2.62 to 3.18 Å and 1 Sb at 2.70 Å, and one Te atom has moved 0.8 Å away from it. At a charge of +3, it has 6 Te at 2.86 to 2.92 Å.", "At a charge of −3 it can rearrange, but the best such structure that was found misses being stable by 0.61 eV where it comes nearest: it has 1 Sb at 2.59 Å, 2 Bi at 2.93 Å and 2 Te at 3.14 Å, and one Sb atom has moved 2.1 Å away from it.", "The defect's own relaxation in DD-RSH-CAM gained 0.01 eV at +5, 0.01 eV at +4, 0.01 eV at +3, 0.01 eV at +2, 0.01 eV at +1, 0.01 eV at 0, 0.01 eV at −1 and 0.02 eV at −3.", "The following capture's numbers are only for information, and aren't settled, since one of its two states isn't counted as stable. At a charge of 0 the defect can capture an electron from the conduction-band bottom, which frees 0.30 eV. The atoms then move, by 2.6 amu^½ Å in mass-weighted distance, and give 0.10 eV to phonons, so the emission peaks at 0.20 eV. Of that relaxation, 0.04 eV is the correction for the cell's size, mostly for the ions' polarisation beyond it. The motion and its forces are only those within the cell. They relax too little within the cell for the phonons' energy to be told from noise, but by a classical estimate the band is 0.17 eV wide at half its height at 300 K. As it came, that energy is 15 meV, for a Huang–Rhys factor of 6.7, which is only for information. The two states' parabolas cross 0.09 eV up, which is the classical barrier to capture without light. Any error in DD-RSH-CAM's gap passes into these energies. The two charges' structures weren't found in matching places and orientations, and copies that are alike in the crystal can differ in energy in this supercell at its one k-point. So the final state was relaxed again from its copy nearest the initial structure, and ended 0.21 eV higher. The forces lead towards that copy, so the relaxation and distance above are to it. This capture is at the level (0/−1), 0.26 eV above the valence-band top and 0.30 eV below the conduction-band bottom. That isn't among the levels above, since the state at a charge of 0 misses being stable by 0.08 eV where it comes nearest. In that state, with one unpaired electron, it has 1 Te at 2.52 Å and 2 Bi at 2.81 to 2.86 Å, and one Te atom has moved 1.2 Å away from it.", "These further numbers aren't settled. A state at a charge of −2 isn't counted, since a carrier is held only weakly or loosely, and a distortion that wasn't calculated might trap it. If it is counted, then by DD-RSH-CAM's own states, at +5, +4, +3, +2, +1, 0, −1, −2 and −3, the uncounted state at a charge of −2 misses being stable by 0.83 eV. The energy of so spread an electron depends on the cell. At its one k-point, the perfect crystal's lowest empty level lies 0.51 eV above the conduction-band bottom, and the electron gains up to 0.06 eV by exchange with itself."]}, "run_times": ["HSE06 single point, with a search for lower states, in our DFT code (60 atoms): 19 s on one H200.", "HSE06 relaxation, with a search for lower states, in our DFT code (60 atoms): 14 s on one H100.", "HSE06 band edges of the host in our DFT code (20 atoms): 23 s on 16 vCPUs (AMD EPYC).", "HSE06 relaxation of the host's own cell in our DFT code (20 atoms): 63 s on 8 vCPUs (AMD EPYC).", "HSE06 band edges of the host in our DFT code (20 atoms): 155 s on 8 vCPUs (Intel Xeon).", "HSE06 relaxation, with a search for lower states, in our DFT code, 10 runs (61 atoms): 471 to 1,582 s each on 8 vCPUs (AMD EPYC, Intel Xeon).", "DD-RSH-CAM single point, with a search for lower states, in our DFT code, 2 runs (60 to 61 atoms): 322 to 469 s each on 8 vCPUs (AMD EPYC, Intel Xeon).", "DD-RSH-CAM relaxation, with a search for lower states, in our DFT code, 11 runs (60 to 61 atoms): 309 to 1,376 s each on 8 vCPUs (AMD EPYC, Intel Xeon).", "DD-RSH-CAM band edges of the host in our DFT code (20 atoms): 44 s on 16 vCPUs (AMD EPYC).", "DD-RSH-CAM relaxation of the host's own cell in our DFT code (20 atoms): 223 s on 8 vCPUs (Intel Xeon).", "DD-RSH-CAM band edges of the host in our DFT code (20 atoms): 134 s on 8 vCPUs (Intel Xeon).", "HSE06 single point, with a search for lower states, in our DFT code (61 atoms): 125 s on 8 vCPUs (AMD EPYC).", "HSE06 single point of a reference in our DFT code (2 atoms): 28 s on 8 vCPUs (AMD EPYC).", "r²SCAN+rVV10 single point, with a search for lower states, in our DFT code, 4 runs (60 to 61 atoms): 64 to 249 s each on 8 vCPUs (AMD EPYC, Intel Xeon).", "r²SCAN+rVV10 single point of a reference in our DFT code (2 atoms): 8 s on 8 vCPUs (Intel Xeon).", "G₀W₀ of the host in our DFT code (20 atoms): 39 s on 16 vCPUs (AMD EPYC).", "G₀W₀ of a doped supercell in our DFT code, 2 runs (61 atoms): 149 to 159 s each on 16 vCPUs (AMD EPYC)."]}